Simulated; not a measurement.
{"formula": "MnCu5", "space_group": "C2/m", "property": "relaxed structure and formation energy", "method": {"name": "r²SCAN", "program": "dft", "known_error": "On magnetic metals in our tests, it missed measured formation enthalpies by 0.08 eV per atom and volumes by 2% on average. Its competing phases and elements may have used one too. Put on one zero, their energies agreed within 0.13 meV per atom in nine of ten, but about one magnetic run in fifty ended in another state."}, "notes": ["A learned potential took the relaxation's first steps, and DFT finished it. No distortion of lower symmetry was looked for, except any that an order of spins or orbitals brings, so the crystal may be unstable against one.", "The hull is built from a list of measured and predicted phases of these elements, in the same method. Most of those were relaxed by a learned potential and then loosely by DFT, which in a few left the potential's cell as it was.", "In our tests the cohesive energies of 22 transition metals missed by 0.4 eV per atom on average, and a compound carries its elements' errors in proportion.", "The states at the Fermi level are averaged over about 0.1 eV.", "A label such as Cu1 counts that element's sites, in the structure's order.", "The formation energy is relative to antiferromagnetic δ-Mn (lower in r²SCAN than its usual form) and fcc Cu.", "Our list of phases has no other structure of this formula, so none was compared.", "r²SCAN can give a metal moments that are too large, or that the real one lacks, and can choose the wrong order."], "values": {"formation_energy_eV_per_atom": -0.004, "energy_above_hull_meV_per_atom": 26, "cohesive_energy_eV_per_atom": 3.79, "band_gap_eV": 0.0, "states_at_fermi_level_per_eV_per_atom": 0.35, "unenhanced_sommerfeld_coefficient_mJ_per_K2_per_mol_of_atoms": 0.83, "density_g_per_cm3": 8.61, "volume_Å3_per_atom": 11.98, "magnetic_order": "ferromagnetic", "kind_of_order_is_decided_in_this_method": true, "net_moment_μB_per_formula_unit": 4.12, "dimensions_of_bonding": 3, "is_polar": false, "nearest_neighbours_Å": {"Cu–Cu": 2.54, "Mn–Cu": 2.56}, "neighbours": {"Mn": "12 Cu (2 at 2.56, 6 at 2.57 and 4 at 2.58 Å) [cuboctahedron]", "Cu1": "10 Cu (2 at 2.54, 4 at 2.57 and 4 at 2.59 Å) and 2 Mn at 2.56 Å [cuboctahedron]", "Cu2": "9 Cu (5 at 2.56, 2 at 2.57 and 2 at 2.58 Å) and 3 Mn at 2.57 Å [cuboctahedron]", "Cu3": "10 Cu at 2.54 to 2.63 Å and 2 Mn at 2.58 Å [cuboctahedron]"}, "lowest_mixture_of_other_formulas": [{"formula": "MnCu4", "space_group": "I4/m", "share_of_atoms": 0.833, "formation_energy_eV_per_atom": -0.036, "structure_is_by_analogy": true}, {"formula": "Cu", "share_of_atoms": 0.167}], "energy_above_that_mixture_meV_per_atom": 26}, "structure": {"cell": {"a": 4.462, "b": 7.7, "c": 4.451, "beta": 109.97}, "sites": [["Mn", "2a", 0, 0, 0], ["Cu", "2d", 0, 0.5, 0.5], ["Cu", "4g", 0, 0.3337, 0], ["Cu", "4h", 0, 0.1706, 0.5]], "relaxed_in": "r²SCAN", "before_relaxation": {"source": "a calculated one from the Alexandria database", "space_group": "C2/m", "cell": {"a": 4.505, "b": 7.734, "c": 4.498, "beta": 109.75}, "sites": [["Mn", "2a", 0, 0, 0], ["Cu", "2d", 0, 0.5, 0.5], ["Cu", "4g", 0, 0.3334, 0], ["Cu", "4h", 0, 0.1685, 0.5]]}}, "notes_on_the_results": {"notes": ["The relaxed crystal is itself among the listed phases, one from Alexandria."]}, "run_times": {"relaxation_and_ground_state": ["The learned potential PET-OMat, first guess at the structure, which DFT may not use (6 atoms): 9 s on 4 vCPUs (AMD EPYC).", "r²SCAN single point, 13 runs (spin-polarised): from 6 s (6 atoms, 5×5×5 k-mesh) to 2.1 min (12 atoms, 726 k-points) on 4 vCPUs, summing to 9.3 min.", "r²SCAN single point, 3 runs (spin-polarised, light settings): from 8 s (12 atoms, 324 k-points) to 19 s (12 atoms, 336 k-points) on 16 vCPUs, summing to 36 s.", "r²SCAN single point, 3 runs (spin-polarised): from 3 s (12 atoms, 400 k-points, light settings) to 5 s (24 atoms, 363 k-points) on one H100 GPU, summing to 12 s.", "r²SCAN relaxation, 4 runs (spin-polarised): from 21 s (6 atoms, 525 k-points, 5 steps) to 93 s (6 atoms, 1,452 k-points, 6 steps) on 4 vCPUs, summing to 4.2 min.", "r²SCAN relaxation, 3 runs (spin-polarised): from 28 s (12 atoms, 726 k-points, 4 steps) to 91 s (24 atoms, 363 k-points, 6 steps) on 16 vCPUs (AMD EPYC), summing to 2.8 min.", "r²SCAN relaxation (12 atoms, 324 k-points, spin-polarised, 8 steps): 4.2 min on 16 vCPUs (AMD EPYC 9R45).", "r²SCAN relaxation (12 atoms, 675 k-points, spin-polarised, 4 steps): 3.2 min on one H100 GPU.", "r²SCAN single point (12 atoms, 675 k-points, spin-polarised): 66 s on one H100 GPU.", "r²SCAN single point (12 atoms, 720 k-points, spin-polarised): 2.9 min on 16 vCPUs (Intel Xeon).", "r²SCAN single point with band energies (6 atoms, 1,452 k-points, bands at 424 k-points, spin-polarised): 41 s on 16 vCPUs (Intel Xeon).", "r²SCAN single point with band energies (6 atoms, 1,452 k-points, bands at 423 k-points, spin-polarised): 4 s on one H100 GPU.", "Together these used 3.9 vCPU-hours and 4.6 min of an H100."]}}